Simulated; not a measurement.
{"formula": "C6H6AgN3O5", "space_group": "P-1", "property": "orbital make-up of the electronic states", "method": {"name": "r²SCAN+rVV10, with Löwdin's projections of the states", "program": "our DFT code", "known_error": "In our tests on 61 crystals, our DFT code and VASP agreed within 0.05 eV on a centre and 1 point on a share nine times in ten, but another choice of orbitals often changes a share by 10 to 60% of itself, and typically moves a centre by 0.1 eV, or by 0.3 for an early metal's d and 0.7 for a metal's p."}, "notes": ["Our DFT code projects the states on free atoms' orbitals, made orthogonal by Löwdin's method, and our own script averages over energy, so counts and shares are approximate.", "A shell's centre is the mean energy of the middle 80% of its filled states, over all its element's atoms, and its marks are the means around their 10% and 90% points. Its count includes its share of the bonds, so a formally empty shell has one too.", "What a shell has below the lowest energy that is counted, as in the 2s bands of N, O and F, is left out, so its count can be short.", "Energies are from the valence-band top, and states are counted down to −12 eV. A shell may have gaps between its marks, so its centre is a mean and needn't be a level. Weight in a distant band can pull a mark far out, and the centre too.", "The shares of the highest filled and the lowest empty state are means over any states that are degenerate with them. Those within 0.3 eV can differ, since a flatter band nearby can outweigh that state.", "The rest of the states lies in shells that aren't named, such as most elements' outer s, or in no orbital, as between the atoms. Most metals' empty p shells aren't projected on, so their neighbours' counts and shares take in part of that weight.", "The remaining notes are on the crystal's structure and ground state.", "r²SCAN+rVV10 puts Cu's and Ag's filled d levels too high, so such a compound's gap is typically 0.6 to 1.1 eV too narrow, and can close."], "values": {"filled_shells": {"Ag 4d": {"electrons_per_atom": 9.8, "centre_eV": -1.74, "lower_mark_eV": -3.1, "upper_mark_eV": -0.5}, "C 2p": {"electrons_per_atom": 2.3, "centre_eV": -5.71, "lower_mark_eV": -9.1, "upper_mark_eV": -2.1}, "O 2p": {"electrons_per_atom": 4.6, "centre_eV": -3.94, "lower_mark_eV": -8.7, "upper_mark_eV": -1.1}, "N 2p": {"electrons_per_atom": 2.9, "centre_eV": -6.85, "lower_mark_eV": -9.7, "upper_mark_eV": -2.0}, "H 1s": {"electrons_per_atom": 0.5, "centre_eV": -7.14, "lower_mark_eV": -10.0, "upper_mark_eV": -4.5}}, "shares_within_0.3_eV_of_the_valence_band_top_percent": {"Ag 4d": 63, "O 2p": 30, "C 2p": 2, "N 2p": 1, "the rest": 4}, "shares_within_0.3_eV_of_the_conduction_band_bottom_percent": {"C 2p": 71, "N 2p": 14, "O 2p": 9, "the rest": 5}, "shares_of_the_highest_filled_state_percent": {"Ag 4d": 62, "O 2p": 31, "C 2p": 2, "N 2p": 1, "the rest": 4}, "shares_of_the_lowest_empty_state_percent": {"C 2p": 69, "N 2p": 15, "O 2p": 10, "H 1s": 1, "the rest": 6}}, "structure": {"cell": {"a": 3.407, "b": 10.457, "c": 11.298, "alpha": 80.94, "beta": 86.51, "gamma": 85.05}, "sites": [["Ag", "2i", 0.0217, 0.415, 0.1082], ["C", "2i", 0.0357, 0.0238, 0.7062], ["C", "2i", 0.0888, 1.004, 0.1758], ["C", "2i", 0.2065, 0.7525, 0.3053], ["C", "2i", 0.2717, 0.9019, 0.1216], ["C", "2i", 0.3393, 0.7775, 0.1828], ["C", "2i", 0.4467, 0.3241, 0.8814], ["O", "2i", 0.1155, 0.3638, 0.3787], ["O", "2i", 0.3384, 0.2885, 0.989], ["O", "2i", 0.3862, 0.4366, 0.8217], ["O", "2i", 0.4294, 0.1762, 0.4378], ["O", "2i", 0.4552, 0.26, 0.2497], ["N", "2i", 0.0208, 0.8545, 0.3536], ["N", "2i", 0.2497, 0.6394, 0.3768], ["N", "2i", 0.3328, 0.2677, 0.3547], ["H", "2i", 0.0469, 0.1021, 0.1284], ["H", "2i", 0.1051, 0.1641, 0.5599], ["H", "2i", 0.1216, 0.63, 0.4612], ["H", "2i", 0.1908, 0.9535, 0.6557], ["H", "2i", 0.3505, 0.5608, 0.3383], ["H", "2i", 0.3689, 0.9161, 0.0279]], "relaxed_in": "r²SCAN+rVV10", "starting_structure": "a measured one from the Crystallography Open Database"}, "ground_state": {"method": "r²SCAN+rVV10", "program": "our DFT code", "energy_above_hull_meV_per_atom": 344, "magnetic_order": "none"}, "run_times": {"this_property": ["Our DFT code, r²SCAN+rVV10 single point with density of states (42 atoms, 72 k-points, 480-point k-mesh for the density of states): 89 s on 16 vCPUs (AMD EPYC)."]}}